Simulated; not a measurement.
{"formula": "CaInMo2O8", "space_group": "I-4", "property": "relaxed structure and formation energy", "method": {"name": "r²SCAN+U (U = 2.7 eV on Mo)", "program": "dft", "known_error": "On oxides and halides with a U in our tests, it missed measured formation enthalpies by 0.03 eV per atom and volumes by 1% on average. Its competing phases and elements may have used any of our builds. Put on one zero, their energies agreed within 0.13 meV per atom in nine of ten, but about one magnetic run in fifty ended in another state."}, "notes": ["DFT took every step of the relaxation. No distortion of lower symmetry was looked for, except any that an order of spins or orbitals brings, so the crystal may be unstable against one.", "The hull is built from a list of measured and predicted phases of these elements, in the same method. Most of those were relaxed by a learned potential and then loosely by DFT, which in a few left the potential's cell as it was.", "The energies of the metals with a U, and of O₂, F₂ and Cl₂, each have a shift that is fitted to measured formation enthalpies.", "A label such as Mo1 counts that element's sites, in the structure's order.", "The formation energy is relative to fcc Ca, tetragonal In, Mo's fitted energy and O₂'s fitted energy.", "Our list of phases has no other structure of this formula, so none was compared.", "Its gap is called direct or indirect in the zone of the magnetic cell, which is twice as large as the crystal's primitive cell and folds its bands.", "The gap in r²SCAN+U may be too narrow, but a U on Mo or W can also open a gap in a crystal that is really a metal.", "r²SCAN+U can choose the wrong magnetic order, or give one to a crystal that really has none.", "A U can give moments to a compound with one d electron that really has none, as it does the metal SrVO₃, and VO₂, whose ions really pair."], "caution": "Some of these results are doubtful; see the notes after them.", "structure": {"cell": {"a": 5.094, "c": 11.222}, "sites": [["Ca", "2a", 0, 0, 0], ["In", "2c", 0, 0.5, 0.25], ["Mo", "2b", 0, 0, 0.5], ["Mo", "2d", 0, 0.5, 0.75], ["O", "8g", 0.1682, 0.2413, 0.4142], ["O", "8g", 0.186, 0.7572, 0.8302]], "relaxed_in": "r²SCAN+U (U = 2.7 eV on Mo)", "before_relaxation": {"source": "a calculated one from the Alexandria database", "space_group": "I-4", "cell": {"a": 5.16, "c": 11.467}, "sites": [["Ca", "2a", 0, 0, 0], ["In", "2c", 0, 0.5, 0.25], ["Mo", "2b", 0, 0, 0.5], ["Mo", "2d", 0, 0.5, 0.75], ["O", "8g", 0.1716, 0.2403, 0.4146], ["O", "8g", 0.1873, 0.7595, 0.8301]]}}, "values": {"formation_energy_eV_per_atom": -2.256, "energy_above_hull_meV_per_atom": 60, "band_gap_eV": 1.56, "gap_is_direct": true, "least_direct_gap_eV": 1.56, "density_g_per_cm3": 5.41, "volume_Å3_per_atom": 12.13, "magnetic_order": "antiferromagnetic", "kind_of_order_is_decided_in_this_method": true, "net_moment_μB_per_formula_unit": 0.0, "dimensions_of_bonding": 3, "is_polar": false, "nearest_neighbours_Å": {"Mo–O": 1.78, "In–O": 2.21, "Ca–O": 2.35}, "neighbours": {"Ca": "8 O (4 at 2.35 and 4 at 2.46 Å) [CaO₈ triangular dodecahedron]", "In": "8 O (4 at 2.21 and 4 at 2.42 Å) [InO₈ triangular dodecahedron]", "Mo1": "4 O at 1.78 Å [MoO₄ tetrahedron, angles 107 to 115°]", "Mo2": "4 O at 1.85 Å [MoO₄ tetrahedron, angles 104 to 122°]", "O1": "1 Mo at 1.78 Å, 1 Ca at 2.35 Å and 1 In at 2.42 Å", "O2": "1 Mo at 1.85 Å, 1 In at 2.21 Å and 1 Ca at 2.46 Å"}, "shortest_distances_of_other_pairs_Å": {"Ca–Mo": 3.6, "In–Mo": 3.6, "Ca–In": 3.79, "Mo–Mo": 3.79}, "lowest_mixture_of_other_formulas": [{"formula": "CaMoO4", "space_group": "I4_1/a", "share_of_atoms": 0.5, "formation_energy_eV_per_atom": -2.662, "structure_is_from": "the Materials Project"}, {"formula": "In2Mo3O12", "space_group": "P2_1/c", "share_of_atoms": 0.236, "formation_energy_eV_per_atom": -1.947, "structure_is_from": "the Materials Project"}, {"formula": "In2O3", "space_group": "Ia-3", "share_of_atoms": 0.139, "formation_energy_eV_per_atom": -1.94, "structure_is_from": "the Materials Project"}, {"formula": "MoO2", "space_group": "P4_2/mnm", "share_of_atoms": 0.125, "formation_energy_eV_per_atom": -2.052, "structure_is_from": "the Materials Project"}], "energy_above_that_mixture_meV_per_atom": 60}, "notes_on_the_results": {"notes": ["In a separate calculation of its elastic constants at 0 K, a strain lowered the structure's energy, so it came out mechanically unstable. These values are for it undistorted.", "Through its 8 O, Ca shares edges with 4 In, and corners with 8 Mo. Through its 8 O, In shares edges with 4 Ca, and corners with 8 Mo. Through its 4 O, each Mo shares corners with 4 Ca and 4 In.", "Started from a learned potential's guess instead, DFT relaxes the crystal into another form, which isn't clearly lower.", "Occupations of the d shells' natural orbitals, out of 1 for each spin, with U = 2.7 eV on Mo: Mo1, 0.41, 0.40 × 2, 0.39, 0.38 in both spins; Mo2, majority 0.94, 0.40, 0.38, 0.34 × 2 and minority 0.37, 0.34, 0.33 × 2, 0.23.", "The electrons with a U may settle in several states, and this is the lowest that a search found in this cell."]}, "run_times": {"relaxation_and_ground_state": ["The learned potential PET-MAD, first guess at the structure, which DFT may not use (12 atoms): 16 s on 4 vCPUs (AMD EPYC).", "r²SCAN+U single point, 21 runs: from 7 s (12 atoms, 75 k-points, light settings) to 31 s (12 atoms, 600 k-points) on 4 vCPUs (AMD EPYC), summing to 6.1 min.", "r²SCAN+U single point, 10 runs (24 atoms): from 13 s (128 k-points, light settings) to 39 s (144 k-points, spin-polarised) on 16 vCPUs (AMD EPYC), summing to 4.1 min.", "r²SCAN+U relaxation, 9 runs: from 11 s (12 atoms, 75 k-points, spin-polarised, 5 steps) to 56 s (24 atoms, 60 k-points, spin-polarised, 11 steps) on 16 vCPUs (AMD EPYC), summing to 4.3 min.", "r²SCAN+U relaxation (12 atoms, 36 k-points, spin-polarised, 7 steps): 24 s on 4 vCPUs (AMD EPYC).", "r²SCAN+U search for the lowest filling of the orbitals, 3 runs (spin-polarised, light settings): from 14 s (12 atoms, 16 k-points) to 58 s (24 atoms, 12 k-points) on 4 vCPUs (AMD EPYC), summing to 97 s.", "r²SCAN+U single point with band energies, 2 runs (24 atoms, 128 k-points, spin-polarised): 47 s (bands at 77 k-points) and 53 s (bands at 27 k-points) on 16 vCPUs (AMD EPYC).", "Together these used 3.3 vCPU-hours."]}}